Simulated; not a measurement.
{"formula": "Y4RuSb", "space_group": "C2/c", "property": "electric field gradients and quadrupole couplings", "method": {"name": "r²SCAN", "program": "dft", "known_error": "In our tests on 74 crystals, 83 quadrupole couplings of various elements lay typically 10% from the measured ones, and within 25% four times in five, though small ones can be far off."}, "notes": ["The gradients are for atoms at rest. Vzz is the tensor's principal value of largest size. A coupling is the size of eQVzz/h, for the isotope's tabulated quadrupole moment Q (Stone, IAEA, INDC(NDS)-0833, 2021). A site's number counts its element's sites in the structure's order.", "Spin–orbit coupling is left out, which can move the gradients at and beside Sb. In our tests it moved some heavy elements' by next to nothing, and Bi's in Bi₂Se₃ by over half."], "caution": "Some of these results are doubtful; see the notes after them.", "structure": {"cell": {"a": 9.048, "b": 13.427, "c": 6.256, "beta": 118.12}, "sites": [["Y", "8f", 0.1127, 0.1727, 0.0781], ["Y", "8f", 0.2225, 0.433, 0.3215], ["Ru", "4e", 0, 0.0006, 0.25], ["Sb", "4e", 0, 0.6273, 0.25]], "relaxed_in": "r²SCAN", "starting_structure": "a calculated one from the Alexandria database"}, "values": {"sites": {"Y1": {"Vzz_1e21_V_per_m2": -4.99, "asymmetry": 0.59}, "Y2": {"Vzz_1e21_V_per_m2": -3.69, "asymmetry": 0.78}, "Ru": {"Vzz_1e21_V_per_m2": -9.7, "asymmetry": 0.35, "isotope": "101Ru", "quadrupole_coupling_size_MHz": 108, "highest_NQR_line_MHz": 31.6}, "Sb": {"Vzz_1e21_V_per_m2": 10.4, "asymmetry": 0.16, "Vzz_axis": "at 71° to its shortest bond (to Y)", "isotope": "121Sb", "quadrupole_coupling_size_MHz": 137, "highest_NQR_line_MHz": 40.8}}}, "ground_state": {"method": "r²SCAN", "program": "dft", "energy_above_hull_meV_per_atom": 62, "magnetic_order": "none"}, "notes_on_the_results": {"notes": ["By Löwdin's projections, Sb's p orbital along the axis of Vzz holds 1.29 electrons, and the two across it 1.33 each on average. These counts move charge from anions to cations, so they compare only between sites with like neighbours, and to about 0.03 electron. In our tests an imbalance of under 0.2 electron followed the gradient poorly.", "At Y1, Y2 and Ru, a coarser mesh of k-points may change the gradient by up to a quarter, or by 0.04 × 10²¹ V/m² where it is small."]}, "run_times": {"this_property": ["r²SCAN single point with electric field gradients, 2 runs (12 atoms): 17 s (288 k-points) and 43 s (576 k-points) on 16 vCPUs.", "r²SCAN single point (12 atoms, 288 k-points): 29 s on 16 vCPUs (Intel Xeon).", "Together these used 24 vCPU-minutes."]}}